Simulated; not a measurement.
{"formula": "SrCoP2O7", "space_group": "P2_1/c", "property": "lattice thermal conductivity", "of": {"temperature_K": 300}, "method": {"name": "the phonons' Boltzmann equation with three-phonon, four-phonon and isotope scattering but none by spins, and wave-like tunnelling between branches, on forces from r²SCAN+U", "program": "The DFT code, phono3py 4.13 and FourPhonon 1.3, with our own scripts for the force constants", "known_error": "In our test of r²SCAN near 300 K on 44 crystals that are bonded in three dimensions, it lay typically 13% above single crystals' measured values and 50% above polycrystals', and one in ten was off by a factor of 2. None of those was a metal or a magnet, or held hydrogen."}, "notes": ["The conductivity is a mean over directions, for the perfect lattice as it is at 0 K, whether or not that survives to this temperature.", "The force constants were fitted to the forces in 70 randomly displaced supercells, with Born charges found by perturbation theory with PBEsol+U, on the crystal as relaxed in that, with a U of 3.32 eV on Co.", "The forces are those of the antiferromagnetic state that was calculated, at 0 K. Heat that the spins carry is left out, and so is their scattering of phonons. That scattering would lower the lattice's part, above all where the spins are disordered. In our test at 300 K, MnF₂, MnO and MnTe, and NiO and Fe₂O₃ with a U, came out at 0.7 to 1.4 times their measured conductivities, but Cr₂O₃ at 3.4 times.", "The strongest bonds set the cubic forces' share, which says little of a loosely held atom.", "The carriers' medians are weighted by the heat that each mode carries, and that of the free path needn't be the product of the other two. These medians follow whichever modes still carry the heat, so more scattering can raise them.", "Branches are counted from the lowest at each wavevector.", "The phonons' mesh has 105 wavevectors, and a listed mode's share of the heat is that of all its equivalent wavevectors together. The modes nearest Γ also stand for the longer waves that the mesh misses, so their shares, and those of the lowest frequencies, depend on the mesh.", "Tunnelling between branches is in the conductivity, and is left out of the shares of the heat and of the medians.", "The heat capacity and the diffusivity too are the vibrations' alone.", "Wavevectors q are in the reciprocal axes of the conventional cell.", "The remaining notes are on the crystal's structure and ground state.", "In our tests on oxides, the gap in r²SCAN with a U missed measured ones by 0.5 eV on average, and was about as often too wide as too narrow.", "r²SCAN+U can choose the wrong magnetic order, or give one to a crystal that really has none."], "caution": "Some of these results are doubtful; see the notes after them.", "values": {"conductivity_W_per_m_K": 2.5, "conductivity_by_axis_W_per_m_K": {"a": 2.9, "b": 2.6, "c": 2.4}, "principal_conductivities_W_per_m_K": [1.9, 2.6, 3.0], "isotopically_pure_conductivity_W_per_m_K": 2.5, "conductivity_in_100_nm_grains_W_per_m_K": 1.9, "conductivity_by_axis_within_one_100_nm_grain_W_per_m_K": {"a": 2.2, "b": 2.0, "c": 1.8}, "frequency_below_which_heat_is_carried_in_100_nm_grains_cm-1": {"50%": 62, "90%": 161}, "percent_of_heat_by_the_lowest_three_branches_in_100_nm_grains": 55, "lattice_thermal_diffusivity_mm2_per_s": 1.1, "isochoric_heat_capacity_MJ_per_m3_K": 2.18, "heat_carriers": {"median_free_path_nm": 30, "median_speed_km_per_s": 2.8, "median_lifetime_ps": 7.0, "percent_of_heat_capacity_that_carries_half_the_heat": 0.49}, "frequency_below_which_heat_is_carried_cm-1": {"50%": 57, "90%": 136}, "percent_of_heat_by_frequency_cm-1": {"0 to 40": 27, "40 to 60": 28, "60 to 80": 23, "80 to 100": 6, "100 to 120": 3, "120 to 140": 3, "140 to 160": 2, "160 to 180": 1, "180 to 200": 1, "over 200": 5}, "percent_of_heat_by_branch": {"1": 22, "2": 25, "3": 14, "4": 12, "5": 7, "6": 2, "7 to 132": 18}, "modes_that_carry_the_most_heat": [{"branch": 3, "at": "q = (0, 1/5, 0)", "equivalent_wavevectors": 2, "frequency_cm-1": 48, "speed_km_per_s": 5.1, "lifetime_ps": 16, "percent_of_heat": 4.9}, {"branch": 4, "at": "q = (1/7, 0, −1/3)", "equivalent_wavevectors": 2, "frequency_cm-1": 62, "speed_km_per_s": 5.7, "lifetime_ps": 9.6, "percent_of_heat": 4.2}, {"branch": 3, "at": "q = (1/7, 0, 0)", "equivalent_wavevectors": 2, "frequency_cm-1": 52, "speed_km_per_s": 4.9, "lifetime_ps": 12, "percent_of_heat": 3.6}, {"branch": 4, "at": "q = (0, 1/5, 1/3)", "equivalent_wavevectors": 4, "frequency_cm-1": 63, "speed_km_per_s": 4.8, "lifetime_ps": 7.0, "percent_of_heat": 3.5}, {"branch": 2, "at": "q = (0, 1/5, 0)", "equivalent_wavevectors": 2, "frequency_cm-1": 30, "speed_km_per_s": 3.6, "lifetime_ps": 21, "percent_of_heat": 3.2}, {"branch": 5, "at": "q = (1/7, 1/5, −1/3)", "equivalent_wavevectors": 4, "frequency_cm-1": 79, "speed_km_per_s": 4.6, "lifetime_ps": 6.7, "percent_of_heat": 3.1}, {"branch": 1, "at": "q = (0, 0, 1/3)", "equivalent_wavevectors": 2, "frequency_cm-1": 26, "speed_km_per_s": 3.0, "lifetime_ps": 25, "percent_of_heat": 3.0}, {"branch": 2, "at": "q = (0, 0, 1/3)", "equivalent_wavevectors": 2, "frequency_cm-1": 30, "speed_km_per_s": 3.5, "lifetime_ps": 19, "percent_of_heat": 3.0}], "heat_capacity_weighted_anharmonic_linewidth_percent_of_frequency": 2.1, "cubic_forces_at_classical_thermal_displacements_percent_of_harmonic": 14, "four_phonon_percent_of_heat_carrying_phonons_scattering": 8, "tunnelling_percent_of_conductivity": 15}, "structure": {"cell": {"a": 5.337, "b": 8.243, "c": 13.774, "beta": 112.68}, "sites": [["Sr", "4e", 0.0082, 0.1609, 0.2219], ["Co", "4e", 0.2829, 0.6493, 0.6048], ["P", "4e", 0.3344, 0.1996, 0.0193], ["P", "4e", 0.4176, 0.0352, 0.6655], ["O", "4e", 0.1139, 0.1846, 0.9095], ["O", "4e", 0.1935, 0.0601, 0.7053], ["O", "4e", 0.2688, 0.0986, 0.1], ["O", "4e", 0.3198, 0.1135, 0.55], ["O", "4e", 0.3179, 0.6191, 0.7655], ["O", "4e", 0.3775, 0.6668, 0.4733], ["O", "4e", 0.4784, 0.6413, 0.1525]], "relaxed_in": "r²SCAN+U (U = 2.3 eV on Co)", "starting_structure": "a measured one from the Crystallography Open Database"}, "ground_state": {"method": "r²SCAN+U", "program": "dft", "energy_above_hull_meV_per_atom": 0, "magnetic_order": "antiferromagnetic", "kind_of_order_is_decided_in_this_method": false}, "notes_on_the_results": {"notes": ["The direction of the lowest principal value lies 20° from the normal to a and b.", "The conductivity would be 8% higher without four-phonon scattering, and unchanged in the relaxation-time approximation.", "Our own correction for the longest sound waves, which phono3py's mesh samples poorly, gives 19% of the conductivity.", "The grains' walls are taken to scatter every phonon. The conductivity in grains includes 0.38 W/(m K) of tunnelling, which was calculated again with the walls' scattering added to the modes' widths. The values by axis within one grain include tunnelling.", "Tunnelling isn't calculated again for the mean values without four-phonon scattering and with one isotope of each element, but is held at 0.38 W/(m K).", "By the fitted force constants, the lowest optical mode at Γ is 59 cm⁻¹, moving the atoms mostly along b, with 56% of its kinetic energy on Sr, 21% on O, 12% on Co and 11% on P; and the lowest mode of the waves that double the cell, at q = (0, 0, 1/2), is 38 cm⁻¹, moving the atoms mostly along b, with 34% of its kinetic energy on Sr, 32% on O, 17% on P and 17% on Co. Under 40 cm⁻¹ the fit can be off by tens of cm⁻¹, and can hide a weak instability. A mode can be low because its atoms are heavy, so these shares needn't show which atom is held most loosely.", "A separate calculation of its harmonic spectrum, by frozen waves, found no imaginary mode at its own wavevectors.", "The remaining notes are on the crystal's structure and ground state.", "The magnetic order is undecided, since the lowest states are too close to rank with confidence."]}, "run_times": {"this_property": ["Drawing of randomly displaced supercells: 6 s on 4 vCPUs (Intel Xeon).", "r²SCAN+U single point, 74 runs (spin-polarised): from 51 s (132 atoms, 2 k-points) to 9.8 min (220 atoms, 3 k-points) on 16 vCPUs (AMD EPYC), summing to 3.3 h.", "PBEsol+U single point, 3 runs (44 atoms, spin-polarised): from 29 s (24 k-points) to 93 s (72 k-points) on 16 vCPUs (AMD EPYC), summing to 2.5 min.", "PBEsol+U search for the lowest filling of the orbitals (44 atoms, 6 k-points, spin-polarised, light settings): 2.6 min on 4 vCPUs (AMD EPYC).", "PBEsol+U relaxation (44 atoms, 24 k-points, spin-polarised, 6 steps): 62 s on 16 vCPUs (AMD EPYC).", "PBEsol+U single point with band energies, 3 runs (44 atoms, 72 k-points, spin-polarised): from 68 s (bands at 8 k-points) to 2.5 min (bands at 52 k-points) on 16 vCPUs (AMD EPYC), summing to 5.6 min.", "PBEsol+U DFPT permittivity and Born charges with their ground state (44 atoms, 24 k-points, spin-polarised): 15 min on 16 vCPUs (AMD EPYC).", "phono3py and FourPhonon, phonon Boltzmann transport with three-phonon scattering and randomly sampled four-phonon processes, after a fit of force constants to given forces (44 atoms, 105 three-phonon q-points): 18 min on 16 vCPUs (Intel Xeon).", "Together these used 64 vCPU-hours."]}}